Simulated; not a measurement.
{"formula": "SrAu2", "space_group": "Imma", "property": "phonon-limited electrical resistivity", "method": {"name": "Harmonic phonons and their coupling to the electrons by linear response in r²SCAN, without spin–orbit coupling, and then the Boltzmann equation, whose result our own script scales to the converged plasma energy", "program": "dft", "known_error": "In our tests it gave 0.35 to 1.6 times the measured resistivities of 37 compounds, and typically 0.85 times."}, "notes": ["The mesh of phonons stands for a supercell 13 Å wide. The electrons' smearing of 0.4 eV, with which the phonons were calculated, can hide a weak charge-density wave. For the sums over the Fermi surface, the phonons and their coupling were interpolated onto a much denser mesh.", "The resistivity that is given without an axis is the inverse of the conductivity's mean over directions, the mean free path is a mean too, and the plasma energy a root mean square.", "Spin–orbit coupling is left out, which may matter with Au.", "In our tests on 20 superconductors, λ in r²SCAN was typically 1.5 times the value inferred from experiment."], "caution": "Some of these results are doubtful; see the notes after them.", "values": {"resistivity_300K_microohm_cm": 16, "resistivity_by_axis_300K_microohm_cm": {"a": 12, "b": 25, "c": 15}, "resistivity_rise_300K_percent_per_K": 0.34, "resistivity_77K_microohm_cm": 3.6, "resistivity_of_8nm_wire_along_best_of_three_axes_300K_microohm_cm": 27, "current_weighted_mean_free_path_300K_nm": 13, "drude_lifetime_300K_fs": 14, "electronic_thermal_conductivity_by_wiedemann_franz_300K_W_per_m_K": 47, "plasma_energy_eV": 4.7, "plasma_energy_by_axis_eV": {"a": 5.2, "b": 3.9, "c": 4.9}, "root_mean_square_fermi_speed_1e6_m_per_s": 0.87, "states_of_both_spins_at_fermi_level_per_eV_per_atom": 0.28, "electron_phonon_coupling_lambda": 0.31, "transport_electron_phonon_coupling": 0.31, "phonon_energy_below_which_half_of_the_transport_coupling_lies_meV": 5.2, "phonon_energy_below_which_half_of_the_resistivity_at_77K_lies_meV": 5.0}, "structure": {"cell": {"a": 4.761, "b": 7.549, "c": 8.247}, "sites": [["Sr", "4e", 0, 0.25, 0.0365], ["Au", "8h", 0, 0.0418, 0.6638]], "relaxed_in": "r²SCAN", "starting_structure": "a measured one from the Crystallography Open Database"}, "ground_state": {"method": "r²SCAN", "program": "dft", "energy_above_hull_meV_per_atom": 0, "magnetic_order": "none"}, "notes_on_the_results": {"notes": ["In μΩ cm, the resistivity is 1207 times the transport coupling, λ_tr, over the square of the plasma energy in eV, times 0.99 for how fully 300 K excites the phonons, and times 0.94 for the rest: the current favours the states that scatter least, and the bands change within kT of the Fermi level. The rise with temperature and the value at 77 K are by Ziman's formula, which at 77 K lay 10 to 80% above the full Boltzmann equation in our tests.", "The wire is a square one along a, the best of three directions at right angles, whose walls scatter every electron diffusely. Wires in other directions may differ: in our two tests on cubic metals, they gave up to 7% more in NiAl, and about twice as much in ReO₃.", "The mean free path isn't scaled to the converged plasma energy, and its convergence with the mesh for the Fermi surface wasn't checked. With an eighth of the points on the mesh for the Fermi surface, the resistivity comes out within 1%, and the wire's differs by under 1%. The full mesh's density of states is within 3% of the converged one. The phonons' own mesh wasn't refined. At q = (0, 0.5, 0.5) and q = (0.5, 0, 0.5) in the reciprocal axes of the cell that is given, where a distortion would double the primitive cell, the phonons are merely interpolated, so an instability there could be missed."]}, "run_times": {"this_property": ["r²SCAN single point, 2 runs (6 atoms): 6 s (75 k-points) and 16 s (576 k-points) on 4 vCPUs (AMD EPYC).", "r²SCAN relaxation (6 atoms, 288 k-points, 2 steps): 15 s on 4 vCPUs (AMD EPYC).", "r²SCAN DFPT electron–phonon coupling with its ground state, Boltzmann resistivity and Eliashberg equations (6 atoms, 432 k-points, 16-point q-mesh, 8,192-point fine k- and q-mesh): 30 min on 60 vCPUs (Intel Xeon).", "Together these used 30 vCPU-hours."]}}